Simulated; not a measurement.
{"formula": "Y6Pt5Ag", "space_group": "Immm", "property": "relaxed structure and formation energy", "method": {"name": "r²SCAN", "program": "our DFT code", "known_error": "On alloys and other crystals with few anions or none in our tests, it missed measured formation enthalpies by 0.05 eV per atom and volumes by 1.5% on average. Its competing phases and elements may have used any of our builds. Put on one zero, their energies agreed within 0.13 meV per atom in nine of ten, but about one magnetic run in fifty ended in another state."}, "notes": ["A learned potential took the relaxation's first steps, and DFT finished it. No distortion of lower symmetry was looked for, except any that an order of spins or orbitals brings, so the crystal may be unstable against one.", "The values with spin–orbit coupling rest on a further run, with no atom moved. All the others leave it out. In our tests on six compounds, our DFT code and VASP differed by 0.01 eV per atom on average in the coupling's effect on the formation energy.", "The hull is built from a list of measured and predicted phases of these elements, in the same method. Most of those were relaxed by a learned potential and then loosely by DFT, which in a few left the potential's cell as it was.", "In our tests the cohesive energies of 22 transition metals missed by 0.4 eV per atom on average, and a compound carries its elements' errors in proportion.", "The states at the Fermi level are averaged over about 0.1 eV.", "A label such as Y1 counts that element's sites, in the structure's order.", "The formation energy is relative to hcp Y (ferromagnetic in r²SCAN, unlike the real metal; the moments lower that metal by about 40 meV per Y atom), fcc Pt and fcc Ag.", "Our list of phases has no other structure of this formula, so none was compared."], "values": {"formation_energy_eV_per_atom": -1.127, "energy_above_hull_meV_per_atom": 59, "cohesive_energy_eV_per_atom": 5.79, "band_gap_eV": 0.0, "states_at_fermi_level_per_eV_per_atom": 0.58, "unenhanced_sommerfeld_coefficient_mJ_per_K2_per_mol_of_atoms": 1.37, "density_g_per_cm3": 10.43, "volume_Å3_per_atom": 21.46, "magnetic_order": "none", "formation_energy_with_spin_orbit_eV_per_atom": -1.101, "band_gap_with_spin_orbit_eV": 0.0, "states_at_fermi_level_with_spin_orbit_per_eV_per_atom": 0.6, "dimensions_of_bonding": 3, "is_polar": false, "nearest_neighbours_Å": {"Y–Pt": 2.97, "Y–Ag": 3.06}, "neighbours": {"Y1": "6 Pt (2 at 2.97, 2 at 2.99 and 2 at 3.05 Å), 2 Ag at 3.06 Å and 6 Y (1 at 3.39, 4 at 3.53 and 1 at 3.63 Å)", "Y2": "7 Pt at 2.97 to 3.09 Å, 1 Ag at 3.09 Å and 6 Y at 3.43 to 3.57 Å", "Pt1": "8 Y (4 at 2.99 and 4 at 3.06 Å), 2 Ag at 3.51 Å and 4 Pt at 3.54 Å", "Pt2": "8 Y (2 at 2.97, 4 at 3.01 and 2 at 3.05 Å) and 6 Pt (2 at 3.52, 2 at 3.54 and 2 at 3.55 Å)", "Pt3": "8 Y (2 at 2.97, 4 at 3.05 and 2 at 3.09 Å), 2 Ag at 3.40 Å and 4 Pt (2 at 3.52 and 2 at 3.55 Å)", "Ag": "8 Y (4 at 3.06 and 4 at 3.09 Å) and 6 Pt (4 at 3.40 and 2 at 3.51 Å)"}, "lowest_mixture_of_other_formulas": [{"formula": "Y4Pt3Ag", "space_group": "Pm", "share_of_atoms": 0.667, "formation_energy_eV_per_atom": -1.104, "structure_is_by_analogy": true}, {"formula": "YPt", "space_group": "Pnma", "share_of_atoms": 0.333, "formation_energy_eV_per_atom": -1.351, "structure_is_from": "the Materials Project"}], "energy_above_that_mixture_meV_per_atom": 59}, "structure": {"cell": {"a": 4.934, "b": 7.022, "c": 14.863}, "sites": [["Y", "4g", 0, 0.2413, 0], ["Y", "8l", 0, 0.2541, 0.3303], ["Pt", "2b", 0, 0.5, 0.5], ["Pt", "4i", 0, 0, 0.1705], ["Pt", "4j", 0.5, 0, 0.3421], ["Ag", "2c", 0.5, 0.5, 0]], "relaxed_in": "r²SCAN", "before_relaxation": {"source": "a calculated one from the Alexandria database", "space_group": "Immm", "cell": {"a": 4.986, "b": 7.024, "c": 14.966}, "sites": [["Y", "4g", 0, 0.2411, 0], ["Y", "8l", 0, 0.2544, 0.3304], ["Pt", "2b", 0, 0.5, 0.5], ["Pt", "4i", 0, 0, 0.1706], ["Pt", "4j", 0.5, 0, 0.3413], ["Ag", "2c", 0.5, 0.5, 0]]}}, "notes_on_the_results": {"notes": ["No lower state came from starting with parallel or opposed spins."]}, "run_times": {"relaxation_and_ground_state": ["The learned potential PET-MAD, first guess at the structure, which DFT may not use (12 atoms): 14 s on 4 vCPUs (AMD EPYC).", "Our DFT code, r²SCAN single point, 10 runs (12 atoms): from 16 s (135 k-points, light settings) to 68 s (135 k-points, spin-polarised, light settings) on 4 vCPUs (Intel Xeon), summing to 6.0 min.", "Our DFT code, r²SCAN single point (12 atoms, 360 k-points): 9 s on 16 vCPUs (AMD EPYC).", "Our DFT code, r²SCAN relaxation (12 atoms, 144 k-points, 4 steps): 13 s on 16 vCPUs (Intel Xeon).", "Our DFT code, r²SCAN single point with band energies (12 atoms, 200 k-points, bands at 162 k-points): 25 s on 16 vCPUs (Intel Xeon).", "Our DFT code, r²SCAN single point with density of states (12 atoms, 72 k-points, 576-point k-mesh for the density of states): 17 s on 16 vCPUs (Intel Xeon).", "Our DFT code, r²SCAN+SOC single point with density of states (12 atoms, 72 k-points, 576-point k-mesh for the density of states): 24 s on 16 vCPUs (AMD EPYC).", "Together these used 48 vCPU-minutes."]}}